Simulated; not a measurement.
{"formula": "CsV2I8", "space_group": "P-1", "property": "relaxed structure and formation energy", "method": {"name": "r²SCAN+U+rVV10 (U = 1 eV on V)", "program": "dft", "known_error": "On oxides and halides with a U in our tests, it missed measured formation enthalpies by 0.03 eV per atom and volumes by 2% on average. Its competing phases and elements may have used any of our builds. Put on one zero, their energies agreed within 0.13 meV per atom in nine of ten, but about one magnetic run in fifty ended in another state."}, "notes": ["A learned potential took the relaxation's first steps, and DFT finished it. No distortion of lower symmetry was looked for, except any that an order of spins or orbitals brings, so the crystal may be unstable against one.", "The values with spin–orbit coupling rest on a further run, with no atom moved and the spins started along c. All the others leave it out.", "The hull is built from a list of measured and predicted phases of these elements, in the same method. Most of those were relaxed by a learned potential and then loosely by DFT, which in a few left the potential's cell as it was.", "The energies of the metals with a U, and of O₂, F₂ and Cl₂, each have a shift that is fitted to measured formation enthalpies.", "The states at the Fermi level are averaged over about 0.1 eV.", "A label such as I1 counts that element's sites, in the structure's order.", "The formation energy is relative to bcc Cs, V's fitted energy and solid I₂.", "Our list of phases has no other structure of this formula, so none was compared.", "r²SCAN+U+rVV10 can choose the wrong magnetic order, or give one to a crystal that really has none.", "With a U, an order of the d orbitals can distort a crystal far more than it really does."], "caution": "Some of these results are doubtful; see the notes after them.", "values": {"formation_energy_eV_per_atom": -0.664, "energy_above_hull_meV_per_atom": 108, "band_gap_eV": 0.0, "states_at_fermi_level_per_eV_per_atom": 0.58, "unenhanced_sommerfeld_coefficient_mJ_per_K2_per_mol_of_atoms": 1.36, "density_g_per_cm3": 4.48, "volume_Å3_per_atom": 42.15, "magnetic_order": "ferromagnetic", "kind_of_order_is_decided_in_this_method": true, "net_moment_μB_per_formula_unit": 3.0, "formation_energy_with_spin_orbit_eV_per_atom": -0.655, "band_gap_with_spin_orbit_eV": 0.0, "states_at_fermi_level_with_spin_orbit_per_eV_per_atom": 0.6, "dimensions_of_bonding": 2, "is_polar": false, "nearest_neighbours_Å": {"V–I": 2.55, "Cs–I": 4.06}, "neighbours": {"Cs": "12 I at 4.06 to 4.23 Å [CsI₁₂ cuboctahedron]", "V": "4 I (3 at 2.55 and 1 at 2.58 Å) [VI₄ tetrahedron]", "I1": "1 V at 2.55 Å and 1 Cs at 4.13 Å", "I2": "1 V at 2.55 Å and 1 Cs at 4.06 Å", "I3": "1 V at 2.58 Å and 3 Cs (1 at 4.12, 1 at 4.21 and 1 at 4.23 Å)", "I4": "1 V at 2.55 Å and 1 Cs at 4.15 Å"}, "lowest_mixture_of_other_formulas": [{"formula": "VI2", "space_group": "P-3m1", "share_of_atoms": 0.545, "formation_energy_eV_per_atom": -0.774, "structure_is_from": "the Materials Project"}, {"formula": "CsI4", "space_group": "P2_1/c", "share_of_atoms": 0.455, "formation_energy_eV_per_atom": -0.77, "structure_is_from": "the Materials Project"}], "energy_above_that_mixture_meV_per_atom": 108}, "structure": {"cell": {"a": 7.226, "b": 7.264, "c": 10.481, "alpha": 76.18, "beta": 82.92, "gamma": 60.2}, "sites": [["Cs", "1a", 0, 0, 0], ["V", "2i", 0.3376, 0.417, 0.745], ["I", "2i", 0.0075, 0.7808, 0.6694], ["I", "2i", 0.3198, 0.5639, 0.3244], ["I", "2i", 0.3294, 0.3288, 0.9982], ["I", "2i", 0.3408, 0.1073, 0.6686]], "relaxed_in": "r²SCAN+U+rVV10 (U = 1 eV on V)", "before_relaxation": {"source": "a calculated one from the Alexandria database", "space_group": "C2/m", "cell": {"a": 16.388, "b": 11.875, "c": 7.599, "beta": 109.66}, "sites": [["Cs", "2a", 0, 0, 0], ["V", "4i", 0.2179, 0, 0.7058], ["I", "4i", 0.235, 0, 0.3838], ["I", "4i", 0.3664, 0, 0.9562], ["I", "8j", 0.1344, 0.1756, 0.7416]]}}, "notes_on_the_results": {"notes": ["The crystal's relaxation began in space group C2/m with 11 atoms in the primitive cell, and didn't keep that symmetry.", "The strongest bonds, judged by their lengths, form layers, and the shortest contact between those is I–I at 4.14 Å.", "Occupations of the d shells' natural orbitals, out of 1 for each spin, with U = 1 eV on V: V, majority 0.96, 0.82, 0.35, 0.34, 0.32 and minority 0.21 × 3, 0.10, 0.09.", "The electrons with a U may settle in several states, and this is the lowest that a search found in this cell. The orbitals with a U have less symmetry than the starting structure, and the atoms were free to follow.", "Its Fermi level lies about 0.3 eV below a gap of about 1.1 eV, with 1 hole between them for every 11 atoms.", "The crystal comes out as a metal with its U, which suits insulators: a U favours moments, and an order of charges or orbitals that would open a gap can be missed."]}, "run_times": {"relaxation_and_ground_state": ["The learned potential PET-OMat, first guess at the structure, which DFT may not use (11 atoms): 10 s on 4 vCPUs (AMD EPYC).", "r²SCAN+U+rVV10 single point, 5 runs (11 atoms): from 23 s (45 k-points, light settings) to 99 s (18 k-points, spin-polarised) on 4 vCPUs (Intel Xeon), summing to 3.8 min.", "r²SCAN+U+rVV10 single point, 65 runs: from 5 s (11 atoms, 18 k-points, spin-polarised) to 5.7 min (44 atoms, 20 k-points, spin-polarised, light settings) on 16 vCPUs, summing to 41 min.", "r²SCAN+U+rVV10 search for the lowest filling of the orbitals, 2 runs (11 atoms, spin-polarised, light settings): 48 s (6 k-points) and 4.8 min (4 k-points) on 4 vCPUs (Intel Xeon).", "r²SCAN+U+rVV10 search for the lowest filling of the orbitals (44 atoms, 4 k-points, spin-polarised, light settings): 2.1 min on 16 vCPUs (Intel Xeon).", "r²SCAN+U+rVV10 relaxation, 17 runs (spin-polarised): from 32 s (11 atoms, 256 k-points, 2 steps) to 80 min (44 atoms, 64 k-points, 24 steps) on 16 vCPUs, summing to 1.8 h.", "r²SCAN+U+rVV10 single point with band energies, 3 runs (11 atoms, 224 k-points, spin-polarised): from 85 s (bands at 52 k-points) to 2.5 min (bands at 292 k-points) on 16 vCPUs (Intel Xeon), summing to 5.4 min.", "r²SCAN+U+rVV10 single point with density of states (11 atoms, 48 k-points, 384-point k-mesh for the density of states, spin-polarised): 4.1 min on 16 vCPUs (Intel Xeon).", "r²SCAN+U+rVV10+SOC single point with density of states (11 atoms, 48 k-points, 384-point k-mesh for the density of states): 48 min on 16 vCPUs (Intel Xeon).", "Together these used 57 vCPU-hours."]}}